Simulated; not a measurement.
{"formula": "Ba5OS4", "space_group": "I4", "property": "band gap under pressure", "method": {"name": "r²SCAN+rVV10, from cells of slightly less and more volume with the shape and atoms relaxed, at 0 K", "program": "dft", "known_error": "In our tests of r²SCAN on nine mostly stiff crystals without moments, the gap's dE/d ln V was on average 1.0 eV from the measured one and its dE/dP 7 meV per GPa, though a soft crystal's error per GPa can be many times that."}, "notes": ["The remaining notes are on the crystal's structure and ground state.", "The gap in r²SCAN+rVV10 is typically 20 to 30% too narrow, by our tests."], "values": {"gap_slope_with_pressure_meV_per_GPa": -27.9, "gap_slope_with_log_volume_eV": 1.27, "least_direct_gap_slope_with_log_volume_eV": 1.45, "hydrostatic_bulk_modulus_GPa": 45.4}, "structure": {"cell": {"a": 9.801, "c": 6.342}, "sites": [["Ba", "2a", 0, 0, 0], ["Ba", "8c", 0.0901, 0.2789, 0.4544], ["O", "2a", 0, 0, 0.4013], ["S", "8c", 0.0945, 0.3002, 0.9507]], "relaxed_in": "r²SCAN+rVV10", "starting_structure": "a calculated one from the Alexandria database"}, "ground_state": {"method": "r²SCAN+rVV10", "program": "dft", "energy_above_hull_meV_per_atom": 62, "band_gap_eV": 2.59, "magnetic_order": "none"}, "notes_on_the_results": {"notes": ["With 2% less and more volume (steps of 0.02 in ln V), and the shape and atoms relaxed, the pressure changes by +0.95 and −0.87 GPa, which is a bulk modulus of 45.4 GPa. Each 1% of volume changes a by 0.31% and c by 0.37%.", "The r²SCAN+rVV10 gap changes by −26 meV when squeezed and by +25 meV when stretched, so dE/d ln V is 1.27 eV and dE/dP is −27.9 meV per GPa.", "The least direct gap changes by −30 meV when squeezed and by +28 meV when stretched, so its dE/d ln V is 1.45 eV and its dE/dP is −31.9 meV per GPa."]}, "run_times": {"this_property": ["r²SCAN+rVV10 relaxation in a fixed cell, 5 runs (10 atoms, 160 k-points): from 8 s (1 step) to 16 s (4 steps) on 16 vCPUs (AMD EPYC), summing to 58 s.", "r²SCAN+rVV10 single point with band energies, 3 runs (10 atoms, 32 k-points, bands at 38 k-points): 17 to 18 s each on 4 vCPUs (AMD EPYC), summing to 53 s.", "Together these used 19 vCPU-minutes."]}}